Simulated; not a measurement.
{"material": "P6₃/mmc Nb₂AlC(0001) on P6₃/mmc Sr(0001)", "family": "joints between two conductors", "design": {"substrate": "Sr", "film": "Nb2AlC", "fit": 1}, "method": "One abrupt interface between two stoichiometric slabs in vacuum, at 0 K, with the film strained to the substrate. Indices are on the axes of each space group's standard setting. Each crystal was relaxed beforehand in r²SCAN+rVV10 in VASP. The learned potential PET-MAD ranked its faces and endings, and with D3 chose the arrangement, and but for magnetic metals and some other magnets set the film's thinning and inner displacements and each slab's far face, which DFT holds as they are. r²SCAN+rVV10 in our DFT code (PAW, 480 eV, dipole correction) relaxed up to 6 Å on each side of the interface, and the same atoms of each slab alone, for up to three pairs of endings. The values are those of the pair with the highest work of separation less the cost of its two cuts, which is the potential's less what the bare slabs gain in DFT.", "check_against_measurements": {"summary": "The works were compared with published values for 30 pairs. The 6 pairs of solid elements, whose values rest on estimated surface energies, were 0.27 J/m² off (root mean square), but the 24 of a metal on a carbide, nitride or boride, mostly measured as liquid drops and then raised by 28% (the median by which the solid metals' calculated surface energies exceed their liquids' measured surface tensions), were 1.3 J/m² too high on average, and their differences hardly beat predicting none (1.15 against 1.26 J/m²). The work functions of 41 faces, nearly all of elements, were 0.31 eV off, and 0.11 eV too low on average. Works between other compounds, and the distance, are unchecked. About a fifth of the library was added after this comparison: most of its magnets, ordered alloys and semimetals, every crystal of over 24 atoms, and those with Pr, Nd or a noble gas.", "properties": {"work of separation": {"bar": "missed, with an error in a change of 1.18 J/m², against a bar of 0.45 and 1.44 for predicting no change", "least_change_taken_as_resolved": "1.45 J/m²"}, "contact potential": {"bar": "missed, with an error in a change of 0.41 eV, against a bar of 0.30 and 0.82 for predicting no change", "least_change_taken_as_resolved": "0.45 eV"}}}, "warnings": ["Nothing tests how far the two crystals would react in time, or whether this interface could be grown. Other faces, endings or oxygen contents can give very different values."], "substrate": {"formula": "Sr", "space_group": "P6_3/mmc", "lattice_lengths_A": [4.275, 4.275, 7.102], "face": "(0001)", "cells_in_the_ending": 1, "outer_planes_before_relaxing": "Sr, Sr at 3.6 Å", "bare_work_function_eV": 2.82}, "film": {"formula": "Nb2AlC", "space_group": "P6_3/mmc", "lattice_lengths_A": [3.097, 3.097, 13.922], "face": "(0001)", "cells_in_the_ending": 1, "outer_planes_before_relaxing": "Nb, C at 1.3 Å, Nb at 2.5 Å", "on_the_relaxed_bare_face": "each element's outermost atom lies at a depth of 0.0 Å for Nb, 1.1 Å for C and 4.6 Å for Al", "note": "The lattice lengths are the unstrained crystal's, and the bare levels the strained film's.", "bare_work_function_eV": 4.78}, "fit": "13 cells of Nb₂AlC(0001) on 7 of Sr(0001), with [2-750] along [5-4-10], in 110.8 Å² and 132 atoms; the film is strained by +1.3% and +1.3% in the plane and −1.1% along its normal", "values": {"work_of_separation_J_per_m2": 2.0, "shortest_distance_across_A": 3.11, "contact_potential_eV": 1.97}, "standard_errors": {}, "definitions": {"work_of_separation_J_per_m2": "The energy to part the interface into two relaxed slabs, with the film still strained.", "shortest_distance_across_A": "The shortest distance between an atom of the substrate and one of the film.", "contact_potential_eV": "The film's work function less the substrate's, on the bare faces that join."}, "search": ["the learned potential PET-MAD, with D3's dispersion, relaxed 32 placings of 2 pairs of endings, and has a work of separation of 2.04 J/m² for this one", "Sr ends, before relaxing and in one cell of its face, in Sr, Sr at 3.6 Å", "Nb₂AlC ends, before relaxing and in one cell of its face, in Nb, C at 1.3 Å, Nb at 2.5 Å"], "other_endings": ["in the same DFT with Nb₂AlC ending in Al, Nb at 2.2 Å, which ranks 0.35 J/m² behind: contact potential +1.36 eV and work of separation 1.68 J/m², with a bare work function of 4.18 eV for Nb₂AlC and Al–Sr nearest across (its joined cell's furthest atom, of Al, moved 0.54 Å)"], "bonding": "shortest distance across 3.11 Å (Nb–Sr, the film's atom first); contacts within 1.17 times their covalent radii and 0.7 Å of both atoms' shortest: Nb–Sr 17.1 per nm² at 3.11–3.87 Å", "structure": {"cell_A": [[-2.138, 11.108, 0.0], [-8.551, -7.405, 0.0], [0.0, 0.0, 38.4]], "symbols": "Sr Sr Sr Sr Sr Sr Sr Sr Sr Sr Sr Sr Sr Sr Sr Sr Sr Sr Sr Sr Sr Sr Sr Sr Sr Sr Sr Sr Al Nb C Nb Al Nb C Nb Al Nb C Nb Al Nb C Nb Al Nb C Nb Al Nb C Nb Al Nb C Nb Al Nb C Nb Al Nb C Nb Al Nb C Nb Al Nb C Nb Al Nb C Nb Al Nb C Nb Al Nb C Nb Al Nb C Nb Al Nb C Nb Al Nb C Nb Al Nb C Nb Al Nb C Nb Al Nb C Nb Al Nb C Nb Al Nb C Nb Al Nb C Nb Al Nb C Nb Al Nb C Nb Al Nb C Nb", "substrate_atoms": 28, "positions_from_the_learned_potential_A": [[-6.4, -1.23, 6.72], [-4.27, -2.46, 10.17], [-6.43, -1.27, 13.68], [-4.26, -2.5, 17.28], [-8.54, 2.47, 6.72], [-6.41, 1.24, 10.17], [-8.56, 2.44, 13.65], [-6.41, 1.23, 17.25], [-4.27, 2.47, 6.72], [-2.13, 1.24, 10.17], [-4.28, 2.44, 13.66], [-2.15, 1.13, 17.27], [-6.4, 6.17, 6.72], [-4.27, 4.95, 10.17], [-6.41, 6.14, 13.66], [-4.29, 4.91, 17.26], [-8.54, -4.93, 6.72], [-8.54, 4.95, 10.17], [-8.56, -4.96, 13.68], [-8.53, 4.86, 17.25], [-2.13, 6.17, 6.72], [-8.54, -2.46, 10.17], [-2.13, 6.14, 13.68], [-8.56, -2.54, 17.42], [-2.13, -1.23, 6.72], [-2.13, 8.65, 10.17], [-2.15, -1.27, 13.66], [-2.18, 8.62, 17.27], [-3.31, 3.33, 31.68], [-4.96, 2.57, 29.49], [-4.79, 4.38, 28.27], [-3.31, 3.34, 27.04], [-4.96, 2.58, 24.83], [-3.33, 3.33, 22.62], [-4.8, 4.38, 21.35], [-4.94, 2.58, 20.15], [-5.11, 0.77, 31.68], [-6.77, 0.01, 29.49], [-6.6, 1.82, 28.27], [-5.12, 0.77, 27.04], [-6.77, 0.01, 24.83], [-5.12, 0.78, 22.6], [-6.6, 1.82, 21.34], [-6.77, -0.03, 20.18], [-1.99, 0.49, 31.68], [-3.64, -0.27, 29.49], [-3.48, 1.53, 28.27], [-2.0, 0.49, 27.04], [-3.64, -0.27, 24.83], [-2.01, 0.48, 22.6], [-3.48, 1.53, 21.35], [-3.66, -0.27, 20.14], [-6.92, -1.79, 31.68], [-8.58, -2.55, 29.49], [-8.41, -0.75, 28.27], [-6.93, -1.79, 27.04], [-8.57, -2.55, 24.83], [-6.91, -1.79, 22.64], [-8.4, -0.73, 21.42], [-8.58, -2.55, 20.3], [-3.8, -2.08, 31.68], [-5.45, -2.84, 29.49], [-5.29, -1.03, 28.27], [-3.81, -2.08, 27.04], [-5.45, -2.84, 24.83], [-3.79, -2.08, 22.6], [-5.27, -1.03, 21.36], [-5.49, -2.85, 20.19], [-2.81, 8.75, 31.68], [-4.46, 7.99, 29.49], [-2.16, -1.32, 28.27], [-2.82, 8.75, 27.04], [-4.46, 7.99, 24.83], [-2.82, 8.76, 22.6], [-2.16, -1.31, 21.32], [-4.45, 7.98, 20.14], [-8.73, -4.36, 31.68], [-1.83, 2.29, 29.49], [-1.67, 4.1, 28.27], [-8.74, -4.36, 27.04], [-1.83, 2.29, 24.83], [-8.74, -4.37, 22.64], [-1.68, 4.1, 21.43], [-1.83, 2.34, 20.19], [-5.61, -4.64, 31.68], [-7.26, -5.4, 29.49], [-7.09, -3.6, 28.27], [-5.61, -4.64, 27.04], [-7.26, -5.4, 24.83], [-5.6, -4.65, 22.62], [-7.09, -3.61, 21.42], [-7.3, -5.37, 20.19], [-4.62, 6.18, 31.68], [-6.27, 5.42, 29.49], [-6.11, 7.23, 28.27], [-4.63, 6.18, 27.04], [-6.27, 5.42, 24.83], [-4.63, 6.18, 22.6], [-6.1, 7.23, 21.35], [-6.28, 5.44, 20.14], [-1.5, 5.9, 31.68], [-3.15, 5.14, 29.49], [-2.98, 6.94, 28.27], [-1.5, 5.9, 27.04], [-3.15, 5.14, 24.83], [-1.51, 5.91, 22.64], [-2.99, 6.96, 21.37], [-3.11, 5.16, 20.19], [-9.55, 3.9, 31.68], [-2.66, 10.55, 29.49], [-0.35, 1.25, 28.27], [-9.56, 3.9, 27.04], [-2.65, 10.55, 24.83], [-9.55, 3.9, 22.6], [-0.36, 1.24, 21.36], [-2.65, 10.57, 20.14], [-6.43, 3.62, 31.68], [-8.08, 2.86, 29.49], [-7.92, 4.66, 28.27], [-6.44, 3.62, 27.04], [-8.08, 2.86, 24.83], [-6.44, 3.62, 22.6], [-7.91, 4.66, 21.34], [-8.09, 2.85, 20.14], [-8.24, 1.06, 31.68], [-9.89, 0.3, 29.49], [-9.73, 2.1, 28.27], [-8.25, 1.06, 27.04], [-9.89, 0.3, 24.83], [-8.24, 1.08, 22.61], [-9.73, 2.11, 21.35], [-9.86, 0.27, 20.18]], "relaxed_positions_A": [[-6.4, -1.23, 6.72], [-4.27, -2.46, 10.17], [-6.4, -1.25, 13.7], [-4.27, -2.46, 17.31], [-8.54, 2.47, 6.72], [-6.41, 1.24, 10.17], [-8.53, 2.46, 13.71], [-6.42, 1.23, 17.32], [-4.27, 2.47, 6.72], [-2.13, 1.24, 10.17], [-4.26, 2.46, 13.71], [-2.12, 1.19, 17.31], [-6.4, 6.17, 6.72], [-4.27, 4.95, 10.17], [-6.39, 6.16, 13.71], [-4.26, 4.9, 17.32], [-8.54, -4.93, 6.72], [-8.54, 4.95, 10.17], [-8.53, -4.94, 13.7], [-8.51, 4.94, 17.32], [-2.13, 6.17, 6.72], [-8.54, -2.46, 10.17], [-2.12, 6.15, 13.69], [-8.56, -2.51, 17.32], [-2.13, -1.23, 6.72], [-2.13, 8.65, 10.17], [-2.12, -1.25, 13.7], [-2.15, 8.61, 17.31], [-3.3, 3.33, 31.87], [-4.96, 2.57, 29.68], [-4.79, 4.38, 28.46], [-3.31, 3.33, 27.22], [-4.96, 2.58, 25.01], [-3.32, 3.34, 22.8], [-4.79, 4.38, 21.54], [-4.96, 2.57, 20.34], [-5.11, 0.77, 31.87], [-6.77, 0.01, 29.68], [-6.6, 1.82, 28.46], [-5.12, 0.77, 27.22], [-6.76, 0.01, 25.01], [-5.11, 0.78, 22.79], [-6.6, 1.81, 21.54], [-6.77, -0.02, 20.37], [-1.99, 0.48, 31.87], [-3.64, -0.27, 29.68], [-3.48, 1.53, 28.46], [-2.0, 0.49, 27.22], [-3.64, -0.27, 25.01], [-2.0, 0.48, 22.78], [-3.48, 1.53, 21.53], [-3.66, -0.28, 20.32], [-6.92, -1.79, 31.87], [-8.57, -2.55, 29.68], [-8.41, -0.75, 28.46], [-6.93, -1.79, 27.22], [-8.57, -2.55, 25.01], [-6.91, -1.78, 22.81], [-8.4, -0.74, 21.58], [-8.58, -2.56, 20.43], [-3.8, -2.08, 31.87], [-5.45, -2.84, 29.68], [-5.29, -1.03, 28.46], [-3.8, -2.08, 27.22], [-5.45, -2.84, 25.01], [-3.79, -2.07, 22.78], [-5.28, -1.04, 21.54], [-5.48, -2.86, 20.37], [-2.81, 8.74, 31.87], [-4.46, 7.98, 29.68], [-2.16, -1.32, 28.46], [-2.82, 8.75, 27.22], [-4.46, 7.99, 25.01], [-2.82, 8.76, 22.78], [-2.16, -1.32, 21.51], [-4.46, 7.97, 20.32], [-8.73, -4.36, 31.87], [-1.83, 2.29, 29.68], [-1.67, 4.09, 28.46], [-8.74, -4.36, 27.22], [-1.83, 2.29, 25.01], [-8.74, -4.36, 22.81], [-1.67, 4.1, 21.58], [-1.84, 2.31, 20.37], [-5.61, -4.64, 31.87], [-7.26, -5.4, 29.68], [-7.09, -3.6, 28.46], [-5.61, -4.64, 27.22], [-7.26, -5.4, 25.01], [-5.6, -4.64, 22.79], [-7.09, -3.6, 21.58], [-7.29, -5.39, 20.38], [-4.62, 6.18, 31.87], [-6.27, 5.42, 29.68], [-6.11, 7.23, 28.46], [-4.63, 6.18, 27.22], [-6.27, 5.42, 25.01], [-4.63, 6.19, 22.79], [-6.1, 7.23, 21.53], [-6.28, 5.42, 20.34], [-1.5, 5.9, 31.87], [-3.15, 5.14, 29.68], [-2.98, 6.94, 28.46], [-1.5, 5.9, 27.22], [-3.15, 5.14, 25.01], [-1.51, 5.92, 22.81], [-2.98, 6.95, 21.55], [-3.13, 5.14, 20.38], [-9.55, 3.9, 31.87], [-2.65, 10.55, 29.68], [-0.35, 1.25, 28.46], [-9.56, 3.9, 27.22], [-2.65, 10.55, 25.01], [-9.55, 3.91, 22.79], [-0.36, 1.24, 21.55], [-2.66, 10.56, 20.33], [-6.43, 3.62, 31.87], [-8.08, 2.86, 29.68], [-7.92, 4.66, 28.46], [-6.44, 3.62, 27.22], [-8.08, 2.86, 25.01], [-6.43, 3.62, 22.79], [-7.92, 4.66, 21.54], [-8.09, 2.85, 20.34], [-8.24, 1.05, 31.87], [-9.89, 0.29, 29.68], [-9.72, 2.1, 28.46], [-8.24, 1.06, 27.22], [-9.89, 0.3, 25.01], [-8.24, 1.08, 22.8], [-9.73, 2.1, 21.54], [-9.88, 0.28, 20.37]], "largest_force_eV_per_A": 0.056}, "run_times": ["structure search with the learned potential PET-MAD and D3 (132 atoms): 186 s on 16 vCPUs (AMD EPYC).", "r²SCAN+rVV10 relaxation of a slab in our DFT code, 2 runs (28 to 132 atoms): 52 to 2,983 s each on 16 vCPUs (AMD EPYC, Intel Xeon).", "r²SCAN+rVV10 single point of a slab in our DFT code, 2 runs (28 to 132 atoms): 89 to 1,550 s each on 16 vCPUs (AMD EPYC, Intel Xeon).", "r²SCAN+rVV10 relaxation of a slab in our DFT code, 3 runs (104 to 132 atoms): 49 to 421 s each on 16 vCPUs (AMD EPYC, Intel Xeon).", "r²SCAN+rVV10 single point of a slab in our DFT code, 3 runs (104 to 132 atoms): 49 to 827 s each on 16 vCPUs (Intel Xeon)."]}